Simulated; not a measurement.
{"formula": "ZrVF6", "space_group": "Fm-3m", "property": "surface energy and band edges", "of": {"face": "(2 1 0)", "termination": "F (out of ZrVF4), with half a plane of F at 0.90 Å, ZrVF3 (out of ZrVF4) at 1.81 Å and 2 F at 2.71 Å beneath it as cut"}, "method": {"name": "r²SCAN+U (U = 1 eV on V) on a slab", "program": "dft"}, "notes": ["The cut isn't flat, but goes round some atoms.", "The cut breaks 8.1 V–F (2.07 Å) bonds per nm², for the two new faces together.", "With a U, the d or f electrons at a face may have several states, and no other was sought.", "The slab is bare and stoichiometric. A learned potential (PET-OMat) chose its cut and starting positions, from which r²SCAN+U relaxed it.", "The remaining notes are on the crystal's structure and ground state.", "In our tests on five chlorides and bromides, the gap in r²SCAN with a U was up to 1.5 eV too narrow. We have tested no fluoride, whose gap may be several eV too narrow.", "r²SCAN+U can choose the wrong magnetic order, or give one to a crystal that really has none."], "caution": "Some of these results are doubtful; see the notes after them.", "values": {"surface_energy_J_per_m2": null, "ionisation_energy_eV": null, "electron_affinity_eV": null}, "structure": {"cell": {"a": 8.162}, "sites": [["Zr", "4a", 0, 0, 0], ["V", "4b", 0.5, 0.5, 0.5], ["F", "24e", 0.2467, 0, 0]], "relaxed_in": "r²SCAN+U (U = 1 eV on V)", "starting_structure": "a measured one from the Crystallography Open Database", "slab": {"atoms": 48, "thickness_A": 11.0, "surface_cell": {"a": 8.16, "b": 10.0, "gamma": 65.9}}}, "ground_state": {"method": "r²SCAN+U", "program": "dft", "energy_above_hull_meV_per_atom": 2, "magnetic_order": "antiferromagnetic"}, "notes_on_the_results": {"notes": ["More than 3.5 Å below the face, neighbouring atoms move 0.7 Å against each other as the slab relaxes, so it may no longer be a piece of this crystal. So its figures are unreliable, and none is given as a value."], "on_the_method": {"known_error": "None applies, since it gives no value."}}, "run_times": {"this_property": ["The learned potential PET-OMat, first guess at the structure, which DFT may not use (16 atoms): 8 s on 4 vCPUs (Intel Xeon).", "The learned potential PET-OMat, screening and relaxations of candidate slabs, 3 runs (at most 96 atoms): from 96 s (1 face) to 6.1 min (8 faces) on 16 vCPUs (AMD EPYC), summing to 13 min.", "r²SCAN+U relaxation in a fixed cell, 6 runs (spin-polarised, cell with vacuum): from 19 s (32 atoms, 9 k-points, 4 steps) to 5.1 min (80 atoms, 6 k-points, 12 steps) on 16 vCPUs (AMD EPYC), summing to 12 min.", "r²SCAN+U single point, 6 runs (spin-polarised, cell with vacuum): from 25 s (32 atoms, 16 k-points) to 2.8 min (80 atoms, 12 k-points) on 16 vCPUs (AMD EPYC), summing to 7.3 min.", "r²SCAN+U single point, 4 runs (spin-polarised): from 11 s (16 atoms, 48 k-points) to 34 s (32 atoms, 9 k-points, cell with vacuum) on 4 vCPUs (AMD EPYC), summing to 83 s.", "r²SCAN+U single point with band energies, 2 runs (spin-polarised, cell with vacuum): 66 s (48 atoms, 16 k-points, bands at 17 k-points) and 3.7 min (80 atoms, 12 k-points, bands at 18 k-points) on 16 vCPUs (AMD EPYC).", "r²SCAN+U single point with band energies (16 atoms, 32 k-points, bands at 1 k-point, spin-polarised): 10 s on 4 vCPUs (AMD EPYC).", "HSE06 single point with band energies (16 atoms, 32 k-points, bands at 1 k-point, spin-polarised): 23 s on 16 vCPUs (AMD EPYC 9R45).", "HSE06 single point (32 atoms, 9 k-points, spin-polarised, cell with vacuum): 29 min on 16 vCPUs (AMD EPYC).", "Together these used 18 vCPU-hours.", "These runs were for 4 cuts of its faces together."]}}